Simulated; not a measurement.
{"material": "amorphous In₀.₆Pr₀.₄O₁.₅ on 4H-SiC", "family": "amorphous insulators on GaN and silicon carbide", "design": {"channel": "4H-SiC", "host": "In", "guest": "Pr", "share": 0.4, "nitrogen": 0}, "what": "one cell of amorphous In₀.₆Pr₀.₄O₁.₅", "formula": "In25Pr17O63", "method": "Quenched from the melt with the learned potential PET-MAD, which also gave the vibrations, and relaxed with its cell in r²SCAN (our DFT code). The gap with vibrations is from one snapshot, so its difference from the gap at rest is noisy. A gap is at Γ. It passes over one filled level for every 20 anions, and up to as many empty ones that are spread over fewer than ten atoms. The optical permittivity is from r²SCAN in VASP.", "check_against_measurements": {"summary": "Barriers for holes were compared with 18 photoemission values from three groups, mostly of simple oxides on GaN. A change of insulator within one group's values was 0.63 eV off, against 1.03 eV for predicting no change, but among the metal oxides alone it was hardly better than predicting no change. Barriers for electrons failed the same check (1.6 eV off, no better than no change), and oxynitrides, the interface's own dipole and the other properties are unchecked.", "properties": {"barrier for holes": {"bar": "missed, with an error in a change of 0.63 eV, where 0.5 was allowed and predicting no change gives 1.03", "least_change_taken_as_resolved": "0.65 eV"}}, "failed": {"barrier for electrons": "an error in a change of 1.63 eV, against a bar of 0.50 and 1.60 for predicting no change"}}, "known_limit": "Against 12 measured cases on GaN and SiC, ten of this method's conduction edges were within about 0.8 eV, as often high as low. MgO's was about 3 eV too low, and that of an oxide of Al and Ti 1.5 eV too high. So a change in the barrier for electrons between insulators was no better than predicting none. Where our DFT code holds a lanthanide's 4f shell in the core, it uses pslibrary's PAW files with an added f projector. That projector was set by agreement with VASP, so a repeat in VASP isn't wholly independent.", "caveats": ["The learned potential treated Pr as La. DFT has Pr with its 4f shell in the core, so the edges leave out any 4f levels.", "By our own rule, a cell is partly crystallised if its cations' strongest Bragg peak is over half a perfect crystal's. Glassy ones have 0.15 to 0.4 of it, and some lie between.", "The hybrid's gaps of these glasses can miss those of real films by about 2 eV either way. Silica's is 9.9 eV against a measured 8.9 (Afanas'ev and Stesmans, 2000), and MgO's barriers on GaN are 2.3 eV for holes and 0.1 for electrons, against a measured 1.2 and 2.8 (Supardan and colleagues, 2019)."], "quench_ps": 14.1, "partly_crystallised": false, "density_g_cm3": 6.453, "optical_permittivity_zz": 4.158, "gap_ev": {"r2scan": 2.235, "hse06": 3.162, "dielectric_dependent_pbe0": 3.805, "dielectric_dependent_pbe0_with_vibrations": 3.546}, "cations": {"In": {"anions_around": 5.2, "median_bond_angstrom": 2.149}, "Pr": {"anions_around": 6.529, "median_bond_angstrom": 2.459}}, "largest_force_left_ev_angstrom": 0.039, "structure_from_learned_potential": {"lattice_angstrom": [[11.767, 0.0, 0.0], [0.0, 11.767, 0.0], [0.0, 0.0, 11.767]], "sites_fractional": [["In", 0.0058, 0.3408, 0.6578], ["O", 0.9121, 0.9344, 0.279], ["O", 0.5027, 0.1109, 0.9152], ["In", 0.8287, 0.6156, 0.6107], ["Pr", 0.924, 0.5502, 0.3516], ["O", 0.2287, 0.2161, 0.1053], ["O", 0.7064, 0.861, 0.1873], ["Pr", 0.3229, 0.1591, 0.547], ["O", 0.3497, 0.8927, 0.2397], ["O", 0.1359, 0.6727, 0.6378], ["O", 0.3307, 0.6486, 0.3916], ["O", 0.6628, 0.0948, 0.681], ["O", 0.6926, 0.9278, 0.5215], ["O", 0.5403, 0.8018, 0.3551], ["Pr", 0.7643, 0.8162, 0.3869], ["In", 0.5278, 0.9379, 0.882], ["Pr", 0.0415, 0.0629, 0.4254], ["O", 0.181, 0.3173, 0.5891], ["In", 0.0395, 0.6314, 0.0609], ["In", 0.0324, 0.8081, 0.5756], ["O", 0.5148, 0.2324, 0.4896], ["In", 0.6684, 0.4414, 0.2202], ["In", 0.0691, 0.8562, 0.2462], ["Pr", 0.5714, 0.2525, 0.7482], ["O", 0.6656, 0.3841, 0.6147], ["O", 0.9831, 0.211, 0.0526], ["O", 0.3061, 0.423, 0.3251], ["In", 0.2462, 0.5769, 0.2425], ["O", 0.6738, 0.6847, 0.5437], ["O", 0.7636, 0.1531, 0.4651], ["O", 0.4545, 0.9804, 0.5298], ["O", 0.6166, 0.8342, 0.7728], ["In", 0.5309, 0.9095, 0.2057], ["In", 0.3078, 0.0674, 0.1999], ["O", 0.1806, 0.0347, 0.5712], ["Pr", 0.4441, 0.5095, 0.9772], ["O", 0.9445, 0.4849, 0.5729], ["O", 0.1566, 0.7253, 0.1698], ["O", 0.1486, 0.1437, 0.8647], ["Pr", 0.3325, 0.8434, 0.4334], ["In", 0.2818, 0.3682, 0.7414], ["O", 0.2978, 0.3873, 0.9136], ["In", 0.5017, 0.6282, 0.3149], ["In", 0.0801, 0.0647, 0.7192], ["Pr", 0.5537, 0.5406, 0.6459], ["Pr", 0.1027, 0.3584, 0.9548], ["O", 0.9747, 0.169, 0.6151], ["In", 0.687, 0.3195, 0.4556], ["O", 0.3639, 0.9385, 0.8141], ["O", 0.5548, 0.464, 0.371], ["Pr", 0.2197, 0.5192, 0.5162], ["In", 0.5668, 0.8313, 0.5962], ["In", 0.7356, 0.7256, 0.8435], ["In", 0.1097, 0.0833, 0.0511], ["O", 0.6749, 0.6157, 0.9775], ["O", 0.1301, 0.024, 0.2298], ["O", 0.9116, 0.7056, 0.4775], ["O", 0.6814, 0.6187, 0.2521], ["O", 0.96, 0.533, 0.9336], ["O", 0.1022, 0.7257, 0.9151], ["O", 0.8239, 0.8157, 0.9692], ["O", 0.7768, 0.095, 0.0681], ["O", 0.5088, 0.8592, 0.0365], ["O", 0.7791, 0.3742, 0.098], ["O", 0.419, 0.7401, 0.6066], ["O", 0.7091, 0.2468, 0.8937], ["O", 0.489, 0.0863, 0.1977], ["O", 0.2861, 0.1727, 0.3498], ["Pr", 0.1556, 0.3169, 0.2589], ["O", 0.3659, 0.2079, 0.7396], ["O", 0.7336, 0.5757, 0.752], ["Pr", 0.6027, 0.2031, 0.0649], ["Pr", 0.3153, 0.7982, 0.0499], ["O", 0.1241, 0.8474, 0.4189], ["O", 0.9344, 0.3115, 0.8254], ["Pr", 0.8464, 0.2279, 0.2298], ["O", 0.003, 0.235, 0.3397], ["O", 0.5232, 0.3829, 0.1183], ["O", 0.5552, 0.4366, 0.8293], ["O", 0.9108, 0.0296, 0.8065], ["O", 0.1059, 0.5166, 0.3515], ["O", 0.2722, 0.001, 0.0276], ["O", 0.8041, 0.402, 0.3473], ["In", 0.3233, 0.1019, 0.8834], ["In", 0.6019, 0.0789, 0.5055], ["O", 0.4003, 0.6276, 0.1593], ["O", 0.3711, 0.4717, 0.6338], ["Pr", 0.452, 0.2971, 0.3025], ["O", 0.0967, 0.8881, 0.7382], ["In", 0.7463, 0.7008, 0.1096], ["O", 0.1388, 0.4873, 0.1146], ["In", 0.8244, 0.0623, 0.6259], ["In", 0.9788, 0.8617, 0.8723], ["Pr", 0.7715, 0.4397, 0.9034], ["In", 0.8672, 0.1671, 0.915], ["O", 0.3614, 0.6771, 0.8998], ["O", 0.9133, 0.6794, 0.1791], ["O", 0.9079, 0.7299, 0.7424], ["O", 0.6506, 0.2556, 0.2727], ["In", 0.846, 0.9413, 0.1085], ["O", 0.9265, 0.9451, 0.5425], ["O", 0.1181, 0.4519, 0.7618], ["Pr", 0.2841, 0.7717, 0.7517], ["In", 0.0416, 0.6091, 0.7871], ["O", 0.0107, 0.9337, 0.0372]]}, "structure_after_r2scan": {"lattice_angstrom": [[11.868, 0.284, 0.083], [0.284, 11.745, 0.14], [0.083, 0.14, 11.591]], "sites_fractional": [["In", 0.0102, 0.3406, 0.6564], ["O", 0.9093, 0.9331, 0.2822], ["O", 0.5014, 0.1116, 0.9152], ["In", 0.8253, 0.6176, 0.6094], ["Pr", 0.9238, 0.5416, 0.3585], ["O", 0.2118, 0.2193, 0.105], ["O", 0.7056, 0.8632, 0.1849], ["Pr", 0.3256, 0.155, 0.5463], ["O", 0.3527, 0.8961, 0.2412], ["O", 0.1386, 0.6681, 0.6389], ["O", 0.3313, 0.6537, 0.3919], ["O", 0.6625, 0.0929, 0.6832], ["O", 0.6933, 0.9247, 0.5137], ["O", 0.5389, 0.8019, 0.3578], ["Pr", 0.7578, 0.8079, 0.379], ["In", 0.5288, 0.9393, 0.8762], ["Pr", 0.0407, 0.0613, 0.4265], ["O", 0.1872, 0.321, 0.5808], ["In", 0.0426, 0.6291, 0.064], ["In", 0.0266, 0.8019, 0.5757], ["O", 0.5133, 0.2324, 0.495], ["In", 0.6651, 0.4422, 0.215], ["In", 0.0687, 0.8541, 0.248], ["Pr", 0.5671, 0.256, 0.7462], ["O", 0.6571, 0.3865, 0.6162], ["O", 0.9773, 0.211, 0.0518], ["O", 0.3106, 0.4264, 0.332], ["In", 0.2497, 0.579, 0.2427], ["O", 0.6689, 0.6799, 0.5379], ["O", 0.7679, 0.1578, 0.469], ["O", 0.4556, 0.9839, 0.5258], ["O", 0.6161, 0.8322, 0.7661], ["In", 0.5298, 0.9135, 0.2051], ["In", 0.3047, 0.0715, 0.1991], ["O", 0.1882, 0.0289, 0.5635], ["Pr", 0.4261, 0.4986, 0.979], ["O", 0.9379, 0.4819, 0.5674], ["O", 0.16, 0.7266, 0.1641], ["O", 0.1478, 0.1462, 0.8594], ["Pr", 0.3277, 0.8488, 0.4357], ["In", 0.28, 0.3655, 0.7387], ["O", 0.2956, 0.375, 0.914], ["In", 0.5018, 0.6308, 0.3165], ["In", 0.0844, 0.0612, 0.7167], ["Pr", 0.5506, 0.5493, 0.6576], ["Pr", 0.0992, 0.3536, 0.9588], ["O", 0.9805, 0.1725, 0.6133], ["In", 0.6847, 0.3251, 0.455], ["O", 0.3614, 0.9342, 0.8202], ["O", 0.5553, 0.4607, 0.3675], ["Pr", 0.2277, 0.5222, 0.5141], ["In", 0.5642, 0.8322, 0.5868], ["In", 0.7409, 0.7285, 0.8433], ["In", 0.1053, 0.0817, 0.0547], ["O", 0.688, 0.6178, 0.9789], ["O", 0.1303, 0.0209, 0.2357], ["O", 0.9089, 0.7055, 0.4733], ["O", 0.6807, 0.619, 0.2535], ["O", 0.9608, 0.53, 0.94], ["O", 0.0995, 0.7206, 0.9133], ["O", 0.827, 0.8191, 0.9677], ["O", 0.7791, 0.0995, 0.0731], ["O", 0.5112, 0.8591, 0.0359], ["O", 0.7713, 0.3666, 0.0922], ["O", 0.4186, 0.742, 0.6067], ["O", 0.7068, 0.247, 0.8867], ["O", 0.4854, 0.0923, 0.1945], ["O", 0.2919, 0.1783, 0.3465], ["Pr", 0.1592, 0.3232, 0.2684], ["O", 0.3697, 0.2056, 0.7359], ["O", 0.7316, 0.5795, 0.7524], ["Pr", 0.6045, 0.2026, 0.0626], ["Pr", 0.3236, 0.8005, 0.0502], ["O", 0.1243, 0.8443, 0.4215], ["O", 0.9314, 0.3161, 0.8245], ["Pr", 0.8473, 0.2261, 0.2298], ["O", 0.0056, 0.2392, 0.3389], ["O", 0.5187, 0.3796, 0.1201], ["O", 0.5546, 0.4412, 0.8382], ["O", 0.9133, 0.0328, 0.8076], ["O", 0.1078, 0.5192, 0.3503], ["O", 0.2708, 0.0036, 0.0306], ["O", 0.8018, 0.3997, 0.3396], ["In", 0.3226, 0.1029, 0.8838], ["In", 0.6079, 0.0799, 0.506], ["O", 0.4026, 0.6265, 0.157], ["O", 0.3742, 0.475, 0.6416], ["Pr", 0.456, 0.2938, 0.3046], ["O", 0.0993, 0.8852, 0.7388], ["In", 0.7515, 0.7005, 0.1107], ["O", 0.1464, 0.4833, 0.1139], ["In", 0.8285, 0.0727, 0.6317], ["In", 0.9799, 0.8625, 0.8736], ["Pr", 0.7694, 0.4383, 0.9005], ["In", 0.8671, 0.1706, 0.9148], ["O", 0.3571, 0.6737, 0.8997], ["O", 0.9148, 0.6759, 0.1863], ["O", 0.9088, 0.7289, 0.7364], ["O", 0.6521, 0.2503, 0.273], ["In", 0.846, 0.9409, 0.1098], ["O", 0.933, 0.952, 0.5536], ["O", 0.1151, 0.4447, 0.7631], ["Pr", 0.2807, 0.7725, 0.7508], ["In", 0.0413, 0.6058, 0.7899], ["O", 0.012, 0.9333, 0.0393]]}, "run_times": ["r²SCAN and HSE06 on the channel's crystal in our DFT code (8 atoms): 8 s on 16 vCPUs (Intel Xeon).", "melt, quench and vibrations of the glass with PET-MAD, 6 runs (105 atoms): 1,706 to 2,085 s each on 4 vCPUs (AMD EPYC).", "r²SCAN relaxation of the glass in our DFT code, 6 runs (105 atoms): 216 to 1,090 s each on 16 vCPUs (AMD EPYC, Intel Xeon).", "levels of the glass in our DFT code, once with HSE06 and twice with dielectric-dependent PBE0, 6 runs (105 atoms): 277 to 607 s each on 16 vCPUs (AMD EPYC, Intel Xeon).", "melt and quench of the insulator on the channel with PET-MAD, 10 runs (280 atoms): 683 to 3,486 s each on 16 vCPUs (AMD EPYC, Intel Xeon).", "r²SCAN relaxation of the stack in our DFT code, 10 runs (376 atoms): 367 to 874 s each on 16 vCPUs (AMD EPYC, Intel Xeon)."]}